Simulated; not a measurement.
{"formula": "YSnOSe2", "space_group": "P4/nmm", "property": "relaxed structure and formation energy", "method": {"name": "r²SCAN+rVV10", "program": "dft", "known_error": "On layered crystals in our tests, it missed measured formation enthalpies by 0.08 eV per atom and volumes by 1.9% on average. Its competing phases and elements may have used any of our builds. Put on one zero, their energies agreed within 0.13 meV per atom in nine of ten, but about one magnetic run in fifty ended in another state."}, "notes": ["A learned potential took the relaxation's first steps, and DFT finished it. No distortion of lower symmetry was looked for, except any that an order of spins or orbitals brings, so the crystal may be unstable against one.", "The values with spin–orbit coupling rest on a further run, with no atom moved. All the others leave it out.", "The hull is built from a list of measured and predicted phases of these elements, in the same method. Most of those were relaxed by a learned potential and then loosely by DFT, which in a few left the potential's cell as it was.", "In our tests the cohesive energies of 22 transition metals missed by 0.4 eV per atom on average, and a compound carries its elements' errors in proportion.", "The states at the Fermi level are averaged over about 0.1 eV.", "A label such as Se1 counts that element's sites, in the structure's order.", "Our list of phases has no other structure of this formula, so none was compared."], "structure": {"origin_choice": 2, "cell": {"a": 3.862, "c": 14.909}, "sites": [["Y", "2c", 0.25, 0.25, 0.0755], ["Sn", "2c", 0.25, 0.25, 0.6495], ["O", "2a", 0.75, 0.25, 0], ["Se", "2c", 0.25, 0.25, 0.3972], ["Se", "2c", 0.25, 0.25, 0.8196]], "relaxed_in": "r²SCAN+rVV10", "before_relaxation": {"source": "a calculated one from the Alexandria database", "space_group": "P4/nmm", "origin_choice": 2, "cell": {"a": 3.904, "c": 15.483}, "sites": [["Y", "2c", 0.25, 0.25, 0.0735], ["Sn", "2c", 0.25, 0.25, 0.6575], ["O", "2a", 0.75, 0.25, 0], ["Se", "2c", 0.25, 0.25, 0.3918], ["Se", "2c", 0.25, 0.25, 0.8237]]}}, "values": {"formation_energy_eV_per_atom": -1.929, "energy_above_hull_meV_per_atom": 34, "cohesive_energy_eV_per_atom": 5.14, "band_gap_eV": 0.0, "states_at_fermi_level_per_eV_per_atom": 0.12, "unenhanced_sommerfeld_coefficient_mJ_per_K2_per_mol_of_atoms": 0.28, "density_g_per_cm3": 5.7, "volume_Å3_per_atom": 22.23, "magnetic_order": "none", "formation_energy_with_spin_orbit_eV_per_atom": -1.926, "band_gap_with_spin_orbit_eV": 0.0, "states_at_fermi_level_with_spin_orbit_per_eV_per_atom": 0.12, "dimensions_of_bonding": 2, "is_polar": false, "nearest_neighbours_Å": {"Y–O": 2.24, "Sn–Se": 2.54}, "neighbours": {"Y": "4 O at 2.24 Å and 4 Se at 3.15 Å [1 more Se at 3.82 Å]", "Sn": "5 Se (1 at 2.54 and 4 at 2.82 Å) [SnSe₅ square pyramid]", "O": "4 Y at 2.24 Å", "Se1": "4 Sn at 2.82 Å", "Se2": "1 Sn at 2.54 Å and 4 Y at 3.15 Å"}, "shortest_distances_of_other_pairs_Å": {"Y–Y": 3.54, "Sn–Sn": 3.86}, "lowest_mixture_of_other_formulas": [{"formula": "Y2O2Se", "space_group": "P-3m1", "share_of_atoms": 0.5, "formation_energy_eV_per_atom": -3.469, "structure_is_from": "the Materials Project"}, {"formula": "SnSe2", "space_group": "P-3m1", "share_of_atoms": 0.3, "formation_energy_eV_per_atom": -0.443, "structure_is_from": "the Materials Project"}, {"formula": "SnSe", "space_group": "Pnma", "share_of_atoms": 0.2, "formation_energy_eV_per_atom": -0.478, "structure_is_from": "the Materials Project"}], "energy_above_that_mixture_meV_per_atom": 34}, "notes_on_the_results": {"notes": ["Through its 4 O and 4 Se, Y shares faces with 4 Y, edges with 4 Y, and corners with 4 Y and 4 Sn. Through its 5 Se, Sn shares edges with 4 Sn, and corners with 4 Y and 4 Sn (Sn–Se–Sn 151°).", "The strongest bonds, judged by their lengths, form layers, and the shortest contact between those is Sn–Se at 3.76 Å.", "The formation energy is relative to hcp Y (ferromagnetic in r²SCAN+rVV10, unlike the real metal; the moments lower that metal by about 40 meV per Y atom), grey Sn, O₂ molecules and trigonal Se.", "No lower state came from starting with parallel spins."]}, "run_times": {"relaxation_and_ground_state": ["The learned potential PET-MAD, first guess at the structure, which DFT may not use (10 atoms): 13 s on 4 vCPUs (AMD EPYC).", "r²SCAN+rVV10 single point, 2 runs (10 atoms): 11 s (243 k-points, light settings) and 12 s (36 k-points, spin-polarised) on 4 vCPUs (AMD EPYC).", "r²SCAN+rVV10 single point, 2 runs (10 atoms, 243 k-points, spin-polarised, light settings): 7 to 8 s each on 16 vCPUs (AMD EPYC).", "r²SCAN+rVV10 relaxation, 2 runs (10 atoms): 13 s (392 k-points, 5 steps) and 15 s (196 k-points, 8 steps) on 16 vCPUs (AMD EPYC).", "r²SCAN+rVV10 single point with band energies (10 atoms, 196 k-points, bands at 111 k-points): 10 s on 16 vCPUs (AMD EPYC).", "r²SCAN+rVV10 single point with density of states (10 atoms, 98 k-points, 784-point k-mesh for the density of states): 10 s on 16 vCPUs (AMD EPYC).", "r²SCAN+rVV10+SOC single point with density of states (10 atoms, 98 k-points, 784-point k-mesh for the density of states): 22 s on 16 vCPUs (AMD EPYC).", "Together these used 25 vCPU-minutes."]}}